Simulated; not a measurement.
{"formula": "K3GaSe3", "space_group": "P2_1/c", "property": "orbital make-up of the electronic states", "method": {"name": "r²SCAN+rVV10, with Löwdin's projections of the states", "program": "our DFT code", "known_error": "In our tests on 61 crystals, our DFT code and VASP agreed within 0.05 eV on a centre and 1 point on a share nine times in ten, but another choice of orbitals often changes a share by 10 to 60% of itself, and typically moves a centre by 0.1 eV, or by 0.3 for an early metal's d and 0.7 for a metal's p."}, "notes": ["Our DFT code projects the states on free atoms' orbitals, made orthogonal by Löwdin's method, and our own script averages over energy, so counts and shares are approximate.", "A shell's centre is the mean energy of the middle 80% of its filled states, over all its element's atoms, and its marks are the means around their 10% and 90% points. Its count includes its share of the bonds, so a formally empty shell has one too.", "Energies are from the valence-band top, and states are counted down to −17 eV. A shell may have gaps between its marks, so its centre is a mean and needn't be a level. Weight in a distant band can pull a mark far out, and the centre too.", "The shares of the highest filled and the lowest empty state are means over any states that are degenerate with them. Those within 0.3 eV can differ, since a flatter band nearby can outweigh that state.", "These states are calculated without spin–orbit coupling, which would split Se 4p.", "The remaining notes are on the crystal's structure and ground state.", "The gap in r²SCAN+rVV10 is typically 20 to 30% too narrow, by our tests."], "caution": "Some of these results are doubtful; see the notes after them.", "values": {"filled_shells": {"K 3p": {"electrons_per_atom": 6.0, "centre_eV": -13.26, "lower_mark_eV": -13.4, "upper_mark_eV": -13.0}, "Ga 4s": {"electrons_per_atom": 1.0, "centre_eV": -6.48, "lower_mark_eV": -12.5, "upper_mark_eV": -4.9}, "Ga 4p": {"electrons_per_atom": 1.8, "centre_eV": null, "lower_mark_eV": null, "upper_mark_eV": -1.6}, "Se 4p": {"electrons_per_atom": 5.0, "centre_eV": -1.12, "lower_mark_eV": -3.5, "upper_mark_eV": -0.2}}, "shares_within_0.3_eV_of_the_valence_band_top_percent": {"Se 4p": 96, "the rest": 3}, "shares_within_0.3_eV_of_the_conduction_band_bottom_percent": {"Ga 4s": 26, "Se 4p": 25, "Ga 4p": 2, "the rest": 48}, "shares_of_the_highest_filled_state_percent": {"Se 4p": 98, "the rest": 2}, "shares_of_the_lowest_empty_state_percent": {"Se 4p": 12, "Ga 4s": 11, "the rest": 77}}, "structure": {"cell": {"a": 8.006, "b": 12.775, "c": 10.437, "beta": 127.3}, "sites": [["K", "4e", 0.1295, 0.1189, 0.4754], ["K", "4e", 0.1609, 0.0938, 0.8941], ["K", "4e", 0.368, 0.6874, 0.5812], ["Ga", "4e", 0.4348, 0.063, 0.3347], ["Se", "4e", 0.1479, 0.1828, 0.1867], ["Se", "4e", 0.34, 0.6099, 0.874], ["Se", "4e", 0.3699, 0.5535, 0.2675]], "relaxed_in": "r²SCAN+rVV10", "starting_structure": "a calculated one from the Materials Project"}, "ground_state": {"method": "r²SCAN+rVV10", "program": "our DFT code", "energy_above_hull_meV_per_atom": 0, "magnetic_order": "none"}, "notes_on_the_results": {"notes": ["Part of Ga 4p lies far down, among the s bands, which pull its lower mark down to −12.0 eV, and can pull its centre too, which comes out at −4.93 eV, so neither is given as a value.", "The highest energy at which K 3p holds most of the states is −13.05 eV, and the next band begins 0.45 eV above that.", "The rest of the states lies in shells that aren't named, such as most elements' outer s, or in no orbital, as between the atoms. At the conduction-band bottom it is so large that the named shells are a poor description. Most metals' empty p shells aren't projected on, so their neighbours' counts and shares take in part of that weight."]}, "run_times": {"this_property": ["Our DFT code, r²SCAN+rVV10 single point with density of states (28 atoms, 36 k-points, 245-point k-mesh for the density of states): 4.8 min on 16 vCPUs (AMD EPYC)."]}}